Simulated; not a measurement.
{"material": "Al₀.₀₆₂₅Ga₀.₉₃₇₅N/In₀.₁₈₇₅Al₀.₆₂₅Ga₀.₁₈₇₅N on GaN(0001)", "family": "junctions of wurtzite nitrides and oxides", "design": {"substrate": "GaN", "face": "0001", "first": "Al0.0625Ga0.9375N", "second": "In0.1875Al0.625Ga0.1875N"}, "method": "VASP, version 6.6.1. Each layer is strained to the substrate's lattice and relaxed in r²SCAN+rVV10, an alloy as one quasirandom cell of 32 atoms. Its band edges are HSE06's, plus the shift that spin–orbit coupling gives the valence edge at Γ in r²SCAN. An alloy's conduction edge is the centre of its lowest valley, by our own unfolding of the cell's states. A cubic alloy's valence edge comes from the centre of its cell's three top levels, which our own code splits again by the standard three-band formula, with the parent crystals' calculated splitting under that strain and the cell's own strength of spin–orbit coupling. A superlattice of the two, of 24 to 128 atoms and relaxed in r²SCAN, lines them up by the electrostatic potential at its inner atoms. Our own optimiser moves the atoms, and a step whose electrons don't converge is discarded and repeated with another algorithm.", "check_against_measurements": {"summary": "Against ten measured wurtzite junctions, all with GaN or ZnO as one side, changes in the barrier for holes were worse than predicting none. That comes from ScAlN on GaN, which missed a second-hand value (Jin et al., 2020, as quoted by Lonergan et al., 2026) by 0.79 eV. Our DFT code gives the same barrier within 0.01, and the cause is unchecked. Scandium was left out of these rules after that was seen. The other nine missed by 0.07 on average, where their measured barriers average only 0.11 and none is over 0.25, so they miss the bar too. Of four barriers for electrons, two came out at about half the measured value, and one at over twice it. Larger barriers are unchecked, and the gaps weren't scored.", "properties": {"barrier for electrons": {"bar": "missed, with only four measured junctions against the six needed, which were 0.18 eV off on barriers that average 0.33", "least_change_taken_as_resolved": "0.35 eV"}, "barrier for holes": {"bar": "missed, with an error in a change of 0.25 eV, or 0.09 without one junction with scandium, where predicting no change has 0.17 and the bar is half of that", "least_change_taken_as_resolved": "0.35 eV"}}, "failed": {"barrier for holes, counting one junction with scandium, which was then left out of the family": "an error in a change of 0.25 eV, against a bar of 0.09 and 0.17 for predicting no change"}}, "no_result": "The superlattice's relaxation did not settle.", "run_times": ["r²SCAN+rVV10 relaxation of a strained layer in VASP, 2 runs (32 atoms): 921 to 1,335 s each on 16 vCPUs (AMD EPYC, Intel Xeon).", "r²SCAN and HSE06 levels of a strained layer in VASP, 2 runs (32 atoms): 1,103 to 3,605 s each on 16 vCPUs (AMD EPYC).", "r²SCAN levels of a strained layer, without and with spin–orbit coupling, in VASP, 2 runs (32 atoms): 487 to 864 s each on 16 vCPUs (AMD EPYC, Intel Xeon).", "r²SCAN relaxation of the superlattice in VASP, 3 runs (96 atoms): 4,612 to 9,029 s each on 60 vCPUs (AMD EPYC)."]}